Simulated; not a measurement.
{"material": "A free film of monoclinic (P2₁/c) ZrO2 with (-111) faces, 6 layers of cations thick, at its crystal's own lattice, bare, doped with 1 × (1 N for O and 1 F for O) in the cell", "series": ["A free film of monoclinic (P2₁/c) ZrO2 with (-111) faces, 6 layers of cations thick, at its crystal's own lattice, bare, doped with 1 × (a dopant's neutral group) in the cell. What changes is the dopant.", "A free film of a compound in the phase monoclinic (P2₁/c) with (-111) faces, 6 layers of cations thick, at its crystal's own lattice, bare, doped with 1 × (1 N for O and 1 F for O) in the cell. What changes is the compound.", "A free film of ZrO2, 6 layers of cations thick, with 4 in each, at its crystal's own lattice, doped with 1 × (1 N for O and 1 F for O) in the cell. What changes is the phase and its face."], "method": "Plane-wave PAW DFT in VASP 6.6.1, with static nuclei and a 600 eV cutoff, on a neutral periodic film of Zr24O46NF with 14 Å of vacuum and a dipole correction. It was cut from the crystal's r²SCAN+rVV10 structure (indexed on a cell of 5.130, 5.234 and 5.291 Å at 90.0°, 99.1° and 90.0°), with a face of 6.760 × 7.328 Å at 63.6°. Energies are on a 1×2 k-mesh that is shifted off Γ. Levels are on a 2×2 one with Γ, which can miss a band's edge, and so are HSE06's energies, as differences from r²SCAN+rVV10's. One-shot HSE06 is HSE06's energy and levels on r²SCAN+rVV10's orbitals, without self-consistency. There is no vibrational energy, substrate or electrode. The cell has 24 cation sites, 4 in each layer, so the dopants aren't dilute. At each depth the learned potential PET-MAD, with an electrostatic term of ours, searched their sites and surroundings, from the undoped film's r²SCAN+rVV10 structure. The dopants stay in the named layers of cations, or for an anion beside them, and anything that only balances their charge may lie about a layer further. The middle is only 2 layers under a face's, so it isn't the bulk. It is both central layers, which dopants may share, so the sign of the vacuum's step there can depend on which the search took. r²SCAN+rVV10 relaxed the lowest few, with every atom free and steps from PET-MAD, and the other functionals' values are single points on the lowest that keeps the phase, or failing that the lowest. For the solution energy the undoped film takes up 1 HF and 1 NH3 and gives off 2 H2O, with molecules as free ones at 0 K. By our own mark, a doped film keeps its phase if the bonds of the half of its cations that lie furthest from the dopants are, as vectors, within 0.16 Å of the undoped film's on average.", "known_errors": ["r²SCAN+rVV10's segregation energies, against 4 estimated from annealed surfaces (Y in ZrO2 and Al2O3, Ca in MgO and Mg in Al2O3): 143% off on average (our mark is 50%), and 3 are too large in size; 4 of 4 have the right sign. This missed our marks. Their trends across dopants, and the solution energies, are unchecked.", "The crystals' ionisation energies in HSE06, one-shot or self-consistent, against 9 from photoemission on oxides and GaN: 7% off on average (our mark is 10%), and 3 are too large in size; the changes between them are 71% off (mark 50%), and 24 of 27 go the right way. This missed our marks.", "A search with twice the effort, from another seed, found a lower form, by over 0.05 eV a cell, in 3 of 35 of the dopants' depths that keep their phase. The largest gain was 1.05 eV a cell, or 70% of their mean solution energy.", "In PBEsol, Quantum ESPRESSO's energies for each area differ from VASP's by 1.1% on average, in 82 of our bare films.", "On average over the 319 of our bare ZrO2 films that had both, one-shot HSE06 differs from self-consistent HSE06 by 0.2% in the energy for each area, +0.05 eV (+0.6%) in the ionisation energy and +0.12 eV (+2.4%) in the gap.", "A dopant's own empty level may be further off. One-shot gaps are wider than self-consistent ones by 10% in TiO2, 32% in CeO2, and within 5% of them in our other compounds that had both.", "A doped film often has several nearly tied forms, and which is lowest can change the vacuum's step by 1 eV, or as much as its whole size."], "thickness_at_the_crystal's_density_nm": 1.9, "segregation_energy_eV_per_N": {"about": "The film's energy with the dopants there, over that with them in its middle.", "in the top layer": {"r²SCAN+rVV10": -0.707, "r²SCAN": -0.684, "PBEsol": -0.674, "LDA": -0.654, "one-shot HSE06": -0.691, "methods_agree_on_the_sign": "yes"}, "in the second layer": {"r²SCAN+rVV10": -0.109, "r²SCAN": -0.1, "PBEsol": -0.093, "LDA": -0.114, "one-shot HSE06": -0.098, "methods_agree_on_the_sign": "yes"}}, "about_the_edges": "Against the vacuum beside each face. The film's own edges are its last filled and first empty levels, wherever in the film they lie.", "the_undoped_film's_own_edges_eV": {"r²SCAN+rVV10": {"top": {"ionisation_energy": 6.85, "electron_affinity": 2.96}, "bottom": {"ionisation_energy": 6.85, "electron_affinity": 2.95}, "gap": 3.89}, "one-shot HSE06": {"top": {"ionisation_energy": 7.6, "electron_affinity": 2.52}, "bottom": {"ionisation_energy": 7.59, "electron_affinity": 2.52}, "gap": 5.08}}, "about_the_sites": "Coordinations are Hoppe's effective ones, with their weighted bond lengths, and charges are Bader's.", "with_the_dopants": {"in the top layer": {"search": "PET-MAD relaxed 712 starts, of which 0 left the phase, and r²SCAN+rVV10 relaxed 3. The others ended +0.24 and +0.28 eV from this one.", "r²SCAN+rVV10_change_in_the_bonds_far_from_them_A": 0.0, "that_change_in_each_layer_from_the_top_A": [0.14, 0.04, 0.01, 0.0, 0.0, 0.01], "solution_energy_eV_per_N": {"r²SCAN+rVV10": 0.957, "r²SCAN": 0.959, "PBEsol": 0.852, "LDA": 0.909, "one-shot HSE06": 0.848, "methods_agree_on_the_sign": "yes"}, "change_from_the_undoped_film_in_the_top's_vacuum_over_the_bottom's_eV": {"r²SCAN+rVV10": -0.31, "r²SCAN": -0.3, "PBEsol": -0.28, "LDA": -0.27}, "the_film's_own_edges_eV": {"r²SCAN+rVV10": {"top": {"ionisation_energy": 6.52, "electron_affinity": 2.65}, "bottom": {"ionisation_energy": 6.82, "electron_affinity": 2.96}, "gap": 3.86}, "one-shot HSE06": {"top": {"ionisation_energy": 7.15, "electron_affinity": 2.22}, "bottom": {"ionisation_energy": 7.45, "electron_affinity": 2.52}, "gap": 4.93}}, "r²SCAN+rVV10_sites": [{"what": "N", "depth_under_the_top_layer_A": 0.87, "as": "1 N on 4 cations at 2.13 Å, -1.68 e"}, {"what": "F", "depth_under_the_top_layer_A": -1.32, "distances_to_those_before_A": [4.12], "as": "1 F on 2 cations at 2.18 Å, -0.79 e"}]}, "in the second layer": {"search": "PET-MAD relaxed 597 starts, of which 0 left the phase, and r²SCAN+rVV10 relaxed 3. The others ended +0.13 and +0.15 eV from this one.", "r²SCAN+rVV10_change_in_the_bonds_far_from_them_A": 0.01, "that_change_in_each_layer_from_the_top_A": [0.13, 0.14, 0.03, 0.01, 0.0, 0.0], "solution_energy_eV_per_N": {"r²SCAN+rVV10": 1.556, "r²SCAN": 1.544, "PBEsol": 1.433, "LDA": 1.449, "one-shot HSE06": 1.441, "methods_agree_on_the_sign": "yes"}, "change_from_the_undoped_film_in_the_top's_vacuum_over_the_bottom's_eV": {"r²SCAN+rVV10": 0.08, "r²SCAN": 0.08, "PBEsol": 0.07, "LDA": 0.08}, "the_film's_own_edges_eV": {"r²SCAN+rVV10": {"top": {"ionisation_energy": 6.93, "electron_affinity": 3.03}, "bottom": {"ionisation_energy": 6.85, "electron_affinity": 2.94}, "gap": 3.9}, "one-shot HSE06": {"top": {"ionisation_energy": 7.68, "electron_affinity": 2.59}, "bottom": {"ionisation_energy": 7.6, "electron_affinity": 2.5}, "gap": 5.09}}, "r²SCAN+rVV10_sites": [{"what": "F", "depth_under_the_top_layer_A": 3.18, "as": "1 F on 3 cations at 2.20 Å, -0.80 e"}, {"what": "N", "depth_under_the_top_layer_A": 2.36, "distances_to_those_before_A": [2.54], "as": "1 N on 4 cations at 2.15 Å, -1.68 e"}]}, "in the middle": {"search": "PET-MAD relaxed 573 starts, of which 0 left the phase, and r²SCAN+rVV10 relaxed 3. The others ended +0.19 and +0.25 eV from this one.", "r²SCAN+rVV10_change_in_the_bonds_far_from_them_A": 0.02, "that_change_in_each_layer_from_the_top_A": [0.04, 0.07, 0.12, 0.01, 0.01, 0.01], "solution_energy_eV_per_N": {"r²SCAN+rVV10": 1.665, "r²SCAN": 1.644, "PBEsol": 1.526, "LDA": 1.563, "one-shot HSE06": 1.539, "methods_agree_on_the_sign": "yes"}, "change_from_the_undoped_film_in_the_top's_vacuum_over_the_bottom's_eV": {"r²SCAN+rVV10": 0.11, "r²SCAN": 0.11, "PBEsol": 0.1, "LDA": 0.1}, "the_film's_own_edges_eV": {"r²SCAN+rVV10": {"top": {"ionisation_energy": 6.84, "electron_affinity": 3.02}, "bottom": {"ionisation_energy": 6.73, "electron_affinity": 2.9}, "gap": 3.82}, "one-shot HSE06": {"top": {"ionisation_energy": 7.59, "electron_affinity": 2.58}, "bottom": {"ionisation_energy": 7.48, "electron_affinity": 2.46}, "gap": 5.01}}, "r²SCAN+rVV10_sites": [{"what": "F", "depth_under_the_top_layer_A": 6.19, "as": "1 F on 3 cations at 2.21 Å, -0.81 e"}, {"what": "N", "depth_under_the_top_layer_A": 5.7, "distances_to_those_before_A": [4.01], "as": "1 N on 4 cations at 2.12 Å, -1.68 e"}]}}, "r²SCAN+rVV10_structure_with_the_dopants_in_the_top_layer": {"cell_A": [[6.76, 0.0, 0.0], [3.255, 6.566, 0.0], [0.0, 0.0, 32.4]], "fractional_positions": {"F": "0.4722 0.8574 0.7834", "O": "0.8427 0.9886 0.7699; 0.3812 0.5017 0.7665; 0.0864 0.1546 0.7514; 0.8144 0.5288 0.7508; 0.4945 0.1719 0.7221; 0.4146 0.8100 0.7063; 0.7831 0.2484 0.6854; 0.1489 0.3489 0.6733; 0.6978 0.8794 0.6664; 0.3875 0.5234 0.6507; 0.1097 0.9038 0.6403; 0.7942 0.5481 0.6255; 0.3509 0.0731 0.6189; 0.7148 0.1894 0.6079; 0.0923 0.6005 0.5862; 0.4501 0.7242 0.5749; 0.0093 0.2464 0.5688; 0.6919 0.8948 0.5545; 0.4153 0.2694 0.5416; 0.0978 0.9176 0.5273; 0.6576 0.4398 0.5214; 0.0132 0.5639 0.5095; 0.3985 0.9666 0.4887; 0.7546 0.0906 0.4770; 0.3142 0.6135 0.4710; 0.9966 0.2614 0.4569; 0.7197 0.6359 0.4435; 0.4024 0.2841 0.4298; 0.9618 0.8065 0.4235; 0.3189 0.9311 0.4118; 0.6992 0.3370 0.3907; 0.0616 0.4561 0.3794; 0.6178 0.9828 0.3731; 0.3035 0.6272 0.3594; 0.0243 0.0054 0.3462; 0.7109 0.6527 0.3319; 0.2658 0.1764 0.3251; 0.6247 0.2877 0.3132; 0.0137 0.7018 0.2937; 0.3663 0.8310 0.2829; 0.9204 0.3553 0.2768; 0.5969 0.9995 0.2522; 0.3287 0.3624 0.2448; 0.0299 0.0292 0.2333; 0.5641 0.5402 0.2301; 0.9425 0.6721 0.2166", "Zr": "0.2001 0.8311 0.7518; 0.7299 0.2856 0.7464; 0.1673 0.3945 0.7377; 0.7000 0.8378 0.7340; 0.5080 0.2132 0.6563; 0.0288 0.6658 0.6496; 0.4657 0.7632 0.6432; 0.9923 0.2118 0.6347; 0.8122 0.5845 0.5588; 0.3368 0.0307 0.5503; 0.7714 0.1327 0.5453; 0.2951 0.5807 0.5377; 0.1167 0.9502 0.4605; 0.6405 0.3982 0.4530; 0.0754 0.4997 0.4479; 0.6003 0.9466 0.4395; 0.4198 0.3181 0.3636; 0.9451 0.7669 0.3552; 0.3847 0.8623 0.3492; 0.9027 0.3184 0.3421; 0.2433 0.1344 0.2609; 0.7333 0.6847 0.2606; 0.6840 0.2426 0.2524; 0.1973 0.6861 0.2440", "N": "0.0412 0.6992 0.7158"}}, "run_times": ["a crystal's r²SCAN+rVV10 relaxation in VASP, with steps from PET-MAD (12 atoms): 274 s on 16 vCPUs (AMD EPYC).", "a search of the faces with the learned potential PET-MAD, 2 runs (72 atoms): 107 to 313 s each on 16 vCPUs (Intel Xeon).", "a film's r²SCAN+rVV10 relaxation in VASP, with steps from PET-MAD, 10 runs (72 atoms): 894 to 1,919 s each on 16 vCPUs (AMD EPYC, Intel Xeon).", "a search of the dopants' sites with the learned potential PET-MAD, 12 runs (72 atoms): 219 to 327 s each on 32 vCPUs (AMD EPYC, Intel Xeon).", "a film's single points in VASP, in r²SCAN+rVV10, r²SCAN, PBEsol and the LDA, with Bader's charges by critic2, 4 runs (72 atoms): 1,437 to 2,504 s each on 16 vCPUs (AMD EPYC, Intel Xeon).", "a film's one-shot HSE06 single point in VASP, after one in r²SCAN+rVV10, 4 runs (72 atoms): 1,086 to 1,957 s each on 32 vCPUs (AMD EPYC, Intel Xeon).", "a crystal's single points in VASP, in r²SCAN+rVV10, r²SCAN, PBEsol and the LDA, with Bader's charges by critic2 (12 atoms): 253 s on 8 vCPUs (AMD EPYC).", "a crystal's one-shot HSE06 single point in VASP, after one in r²SCAN+rVV10 (12 atoms): 276 s on 8 vCPUs (AMD EPYC).", "a molecule's r²SCAN+rVV10 relaxation in VASP, and its single points in the other functionals, 3 runs (2 to 4 atoms): 344 to 496 s each on 16 vCPUs (AMD EPYC, Intel Xeon)."]}